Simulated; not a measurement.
{"formula": "CuMg30ZnO32", "space_group": "P4/mmm", "property": "relaxed structure and formation energy", "method": {"name": "r²SCAN+U (U = 3 eV on Cu)", "program": "dft", "known_error": "On oxides, oxysalts and halides of mono- and divalent Cu in our tests, each left out of the fit of its elements' energies, it missed measured formation enthalpies by 0.02 eV per atom on average. Its competing phases and elements may have used any of our builds. Put on one zero, their energies agreed within 0.13 meV per atom in nine of ten, but about one magnetic run in fifty ended in another state."}, "notes": ["A learned potential took the relaxation's first steps, and DFT finished it. No distortion of lower symmetry was looked for, except any that an order of spins or orbitals brings, so the crystal may be unstable against one.", "The hull is built from a list of measured and predicted phases of these elements, in the same method. Most of those were relaxed by a learned potential and then loosely by DFT, which in a few left the potential's cell as it was.", "The energies of the metals with a U, and of O₂, F₂ and Cl₂, each have a shift that is fitted to measured formation enthalpies.", "A label such as Mg1 counts that element's sites, in the structure's order.", "Our list of phases has no other structure of this formula, so none was compared.", "The relaxed crystal is itself among the listed phases, one from the Materials Project.", "In our tests on ten oxides and oxychlorides of divalent Cu, the gap in r²SCAN with a U missed measured ones by 0.4 eV on average, and was from 1.0 too narrow to 0.4 too wide.", "r²SCAN+U can choose the wrong magnetic order, or give one to a crystal that really has none."], "caution": "Some of these results are doubtful; see the notes after them.", "structure": {"cell": {"a": 8.428, "c": 8.389}, "sites": [["Cu", "1a", 0, 0, 0], ["Mg", "1c", 0.5, 0.5, 0], ["Mg", "1d", 0.5, 0.5, 0.5], ["Mg", "2e", 0, 0.5, 0.5], ["Mg", "2f", 0, 0.5, 0], ["Mg", "4j", 0.2495, 0.2495, 0], ["Mg", "4k", 0.2498, 0.2498, 0.5], ["Mg", "8s", 0.2504, 0, 0.248], ["Mg", "8t", 0.25, 0.5, 0.2498], ["Zn", "1b", 0, 0, 0.5], ["O", "2g", 0, 0, 0.2396], ["O", "2h", 0.5, 0.5, 0.2505], ["O", "4i", 0, 0.5, 0.2514], ["O", "4l", 0.2573, 0, 0], ["O", "4m", 0.2499, 0, 0.5], ["O", "4n", 0.2508, 0.5, 0], ["O", "4o", 0.2498, 0.5, 0.5], ["O", "8r", 0.2494, 0.2494, 0.2502]], "relaxed_in": "r²SCAN+U (U = 3 eV on Cu)", "before_relaxation": {"source": "a calculated one from the Materials Project", "space_group": "P4/mmm", "cell": {"a": 8.517, "c": 8.518}, "sites": [["Cu", "1a", 0, 0, 0], ["Mg", "1c", 0.5, 0.5, 0], ["Mg", "1d", 0.5, 0.5, 0.5], ["Mg", "2e", 0, 0.5, 0.5], ["Mg", "2f", 0, 0.5, 0], ["Mg", "4j", 0.2493, 0.2493, 0], ["Mg", "4k", 0.2499, 0.2499, 0.5], ["Mg", "8s", 0.2498, 0, 0.2492], ["Mg", "8t", 0.2498, 0.5, 0.2499], ["Zn", "1b", 0, 0, 0.5], ["O", "2g", 0, 0, 0.2494], ["O", "2h", 0.5, 0.5, 0.2501], ["O", "4i", 0, 0.5, 0.2501], ["O", "4l", 0.2542, 0, 0], ["O", "4m", 0.2526, 0, 0.5], ["O", "4n", 0.2501, 0.5, 0], ["O", "4o", 0.2501, 0.5, 0.5], ["O", "8r", 0.2494, 0.2494, 0.25]]}}, "values": {"formation_energy_eV_per_atom": -2.927, "energy_above_hull_meV_per_atom": 9, "band_gap_eV": 1.79, "density_g_per_cm3": 3.82, "volume_Å3_per_atom": 9.31, "magnetic_order": "ferromagnetic", "kind_of_order_is_decided_in_this_method": false, "net_moment_μB_per_formula_unit": 1.0, "dimensions_of_bonding": 3, "is_polar": false, "nearest_neighbours_Å": {"Cu–O": 2.01, "Mg–O": 2.05, "Zn–O": 2.11}, "neighbours": {"Cu": "6 O (2 at 2.01 and 4 at 2.17 Å) [CuO₆ octahedron]", "Mg1, Mg2, Mg3, Mg4, Mg5, Mg6, Mg7 and Mg8": "6 O at 2.05 to 2.11 Å [MgO₆ octahedron]", "Zn": "6 O (4 at 2.11 and 2 at 2.19 Å) [ZnO₆ octahedron]", "O1": "1 Cu at 2.01 Å, 4 Mg at 2.11 Å and 1 Zn at 2.19 Å", "O2, O3, O6, O7 and O8": "6 Mg at 2.09 to 2.11 Å", "O4": "5 Mg (1 at 2.05, 2 at 2.08 and 2 at 2.10 Å) and 1 Cu at 2.17 Å", "O5": "5 Mg (2 at 2.10 and 3 at 2.11 Å) and 1 Zn at 2.11 Å"}, "shortest_distances_of_other_pairs_Å": {"Mg–Mg": 2.96, "Cu–Mg": 2.96, "Mg–Zn": 2.98}, "lowest_mixture_of_other_formulas": [{"formula": "MgO", "space_group": "Fm-3m", "share_of_atoms": 0.938, "formation_energy_eV_per_atom": -3.047, "structure_is_from": "the Materials Project"}, {"formula": "CuO", "space_group": "C2/c", "share_of_atoms": 0.031, "formation_energy_eV_per_atom": -0.813, "structure_is_from": "the Materials Project"}, {"formula": "ZnO", "space_group": "P6_3mc", "share_of_atoms": 0.031, "formation_energy_eV_per_atom": -1.71, "structure_is_from": "the Materials Project"}], "energy_above_that_mixture_meV_per_atom": 9}, "notes_on_the_results": {"notes": ["Another state ties with parallel spins, which are shown by convention.", "Through its 6 O, Cu shares edges with 12 Mg, and corners with 4 Mg and 2 Zn. Through its 6 O, each Mg shares edges with 0 to 1 Cu, 10 to 12 Mg and 0 to 1 Zn, and corners with 0 to 2 Cu, 4 to 6 Mg (Mg–O–Mg 176 to 180°) and 0 to 2 Zn. Through its 6 O, Zn shares edges with 12 Mg, and corners with 2 Cu and 4 Mg.", "The formation energy is relative to Cu's fitted energy, hcp Mg, hcp Zn and O₂'s fitted energy.", "The magnetic order is undecided, since the lowest states are too close to rank with confidence. The spins lie 8.4 Å or more apart and hardly couple, so they would be paramagnetic at all but the lowest temperatures.", "The gap depends on the order: in r²SCAN+U and on the same k-points, another state, with opposed spins and no net moment, has a gap that is 0.06 eV wider.", "Occupations of the d shells' natural orbitals, out of 1 for each spin, with U = 3 eV on Cu: Cu, majority 1.00 × 4, 0.99 and minority 1.00 × 4, 0.32.", "The electrons with a U may settle in several states, and this is the lowest that a search found in this cell.", "Whether the band gap is direct is left open, since the calculated cell is nearly 32 copies of a smaller one, whose bands it folds together."]}, "run_times": {"relaxation_and_ground_state": ["The learned potential PET-MAD, first guess at the structure, which DFT may not use (64 atoms): 13 s on 4 vCPUs (Intel Xeon).", "r²SCAN+U single point, 13 runs (spin-polarised): from 14 s (128 atoms, 8 k-points, light settings) to 2.0 min (128 atoms, 75 k-points) on 16 vCPUs, summing to 9.3 min.", "r²SCAN+U single point (64 atoms, 3×3×3 k-mesh, light settings): 16 s on 4 vCPUs (Intel Xeon).", "r²SCAN+U search for the lowest filling of the orbitals (64 atoms, 4 k-points, spin-polarised, light settings): 1.7 min on 16 vCPUs (AMD EPYC).", "r²SCAN+U search for the lowest filling of the orbitals (64 atoms, 4 k-points, spin-polarised, light settings): 79 s on 4 vCPUs (Intel Xeon).", "r²SCAN+U relaxation (64 atoms, 3×3×3 k-mesh, spin-polarised, 8 steps): 27 s on 16 vCPUs (AMD EPYC).", "r²SCAN+U single point with band energies, 3 runs (64 atoms, 150 k-points, spin-polarised): from 47 s (bands at 9 k-points) to 3.5 min (bands at 52 k-points) on 16 vCPUs, summing to 5.9 min.", "Together these used 4.7 vCPU-hours."]}}